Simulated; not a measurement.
{"formula": "Ag3Co2Br8", "space_group": "C2/m", "property": "band gap", "method": {"name": "HSE06, without phonons or spin–orbit coupling", "program": "dft", "known_error": "In our tests HSE06 and r²SCAN disagreed on which magnets are half-metals, as on Co₂MnSi and Co₂FeSi, and we have no test of one spin's gap against measurement."}, "notes": ["HSE06 exaggerates a metal's splitting of the spins, and can make a half-metal of one that really has no such gap, or no moments.", "The calculation keeps the crystal's symmetry, so it could miss a gap that needs orbitals or charges to order, or atoms to pair.", "The remaining notes are on the crystal's structure and ground state.", "r²SCAN+U+rVV10 can choose the wrong magnetic order, or give one to a crystal that really has none."], "caution": "The crystal's structure or ground state is in some doubt; see the notes after the results.", "structure": {"cell": {"a": 13.227, "b": 8.063, "c": 6.823, "beta": 108.03}, "sites": [["Ag", "2a", 0, 0, 0], ["Ag", "4h", 0, 0.278, 0.5], ["Co", "4i", 0.3173, 0, 0.8674], ["Br", "4i", 0.1235, 0, 0.7374], ["Br", "4i", 0.3578, 0, 0.2355], ["Br", "8j", 0.1246, 0.2508, 0.2597]], "relaxed_in": "r²SCAN+U+rVV10 (U = 2.3 eV on Co)", "starting_structure": "a calculated one from the Alexandria database"}, "values": {"band_gap_eV": 0.0, "gap_of_one_spin_eV": 3.02, "sizes_of_the_largest_moments_within_atomic_spheres_μB": {"Co": 2.58, "Ag": 0.13}}, "ground_state": {"method": "r²SCAN+U+rVV10", "program": "dft", "energy_above_hull_meV_per_atom": 57, "band_gap_eV": 0.0, "magnetic_order": "ferromagnetic"}, "notes_on_the_results": {"notes": ["It is a half-metal in HSE06: the minority spin has a gap of 3.02 eV, with the Fermi level about 0.1 eV above the gap's lower edge.", "In r²SCAN+U+rVV10 it isn't a half-metal.", "The remaining notes are on the crystal's structure and ground state.", "The crystal comes out as a metal with its U, which suits insulators: a U favours moments, and an order of charges or orbitals that would open a gap can be missed."]}, "run_times": {"this_property": ["HSE06 single point with band energies (13 atoms, 48 k-points, bands at 9 k-points, spin-polarised): 1.7 min on 16 vCPUs (Intel Xeon).", "HSE06 single point with band energies (13 atoms, 48 k-points, bands at 9 k-points, spin-polarised): 43 s on 32 vCPUs (Intel Xeon).", "PBEsol+U single point, 2 runs (13 atoms, 9 k-points, spin-polarised): 8 to 9 s each on 4 vCPUs (Intel Xeon).", "PBEsol+U search for the lowest filling of the orbitals (13 atoms, 9 k-points, spin-polarised, light settings): 47 s on 4 vCPUs (Intel Xeon).", "Together these used 54 vCPU-minutes."]}}